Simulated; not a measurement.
{"formula": "Ag4Bi3GeTe8", "space_group": "R-3m", "property": "Bader charges", "method": {"name": "r²SCAN+rVV10, with Bader's analysis of the density", "program": "our DFT code", "known_error": "In our tests on over 100 crystals, our DFT code's and VASP's mean charges of an element differed by 0.01 e in the median, and by about 0.3 e at most, in perchlorates, where our DFT code's match a calculation with all the electrons."}, "notes": ["A Bader charge is not an oxidation state: in a salt it's usually smaller, and in an alloy it also counts how the atoms share the space.", "Our own script averages the atoms' charges, and gives any maximum of the density on a bond between two like atoms of a non-metal or metalloid to those atoms.", "Electrons between the atoms, as in an electride, count as an atom's unless the density has a maximum there.", "The values leave out spin–orbit coupling."], "values": {"mean_charges_e": {"Ag": 0.22, "Bi": 0.74, "Ge": 0.45, "Te": -0.45}, "mean_basin_volumes_Å3": {"Ag": 20.6, "Bi": 26.3, "Ge": 20.9, "Te": 33.2}}, "structure": {"cell": {"a": 8.651, "c": 20.729}, "sites": [["Ag", "3a", 0, 0, 0], ["Ag", "9e", 0.5, 0, 0], ["Bi", "9d", 0.5, 0, 0.5], ["Ge", "3b", 0, 0, 0.5], ["Te", "6c", 0, 0, 0.2567], ["Te", "18h", 0.1616, 0.8384, 0.5877]], "relaxed_in": "r²SCAN+rVV10", "starting_structure": "a calculated one from the Alexandria database"}, "ground_state": {"method": "r²SCAN+rVV10", "program": "our DFT code", "energy_above_hull_meV_per_atom": 34, "magnetic_order": "none"}, "run_times": {"this_property": ["Our DFT code, r²SCAN+rVV10 single point with Bader charges (16 atoms, 8×8×8 k-mesh): 48 s on 16 vCPUs (Intel Xeon)."]}}